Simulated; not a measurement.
{"formula": "Ba2YO3F", "space_group": "P4/nmm", "property": "dielectric response", "method": {"name": "r²SCAN perturbation theory, at 0 K", "program": "dft", "known_error": "In our tests against measurements, in r²SCAN, electronic permittivities of main-group and closed-shell compounds were typically 4% too high (65 crystals)."}, "notes": ["The indices and the reflectance, at normal incidence, hold well below the gap and above the vibrations, and the polarisability is by Clausius and Mossotti's relation. A single permittivity is a mean over directions, and the single index and the reflectance follow from the mean electronic permittivity. The principal indices are listed lowest first, and the birefringence is their spread.", "Tensors have x along a and y in the plane of a and b, and a Born tensor is that of the atom at its site's listed position, with a row for each direction of the field. An element's sites are numbered in the structure's order.", "The listed frequencies are harmonic, at Γ and transverse, with each degenerate set given once. Stability away from Γ wasn't calculated.", "The remaining notes are on the crystal's structure and ground state.", "The gap in r²SCAN is typically 20 to 30% too narrow, by our tests."], "caution": "Some of these results are doubtful; see the notes after them.", "structure": {"origin_choice": 2, "cell": {"a": 4.367, "c": 13.661}, "sites": [["Ba", "2c", 0.25, 0.25, 0.1017], ["Ba", "2c", 0.25, 0.25, 0.38], ["Y", "2c", 0.25, 0.25, 0.7595], ["O", "2c", 0.25, 0.25, 0.919], ["O", "4f", 0.75, 0.25, 0.2642], ["F", "2c", 0.25, 0.25, 0.5746]], "relaxed_in": "r²SCAN", "starting_structure": "a calculated one, made by putting other elements into a structure from the Materials Project or the Crystallography Open Database and relaxing it with the learned potential PET-OMat"}, "values": {"static_permittivity": null, "electronic_permittivity": 3.47, "ionic_permittivity": null, "refractive_index": 1.86, "principal_refractive_indices": [1.847, 1.869, 1.869], "birefringence": 0.023, "reflectance_below_the_gap": 0.091, "electronic_polarisability_Å3_per_formula_unit": 14.0, "static_permittivity_tensor": null, "electronic_permittivity_tensor": [[3.49, 0, 0], [0, 3.49, 0], [0, 0, 3.41]], "born_charges_e": [{"site": "Ba1", "mean": 2.45, "tensor": [[2.34, 0, 0], [0, 2.34, 0], [0, 0, 2.67]]}, {"site": "Ba2", "mean": 2.71, "tensor": [[2.52, 0, 0], [0, 2.52, 0], [0, 0, 3.08]]}, {"site": "Y", "mean": 3.59, "tensor": [[3.94, 0, 0], [0, 3.94, 0], [0, 0, 2.9]]}, {"site": "O1", "mean": -2.29, "tensor": [[-1.95, 0, 0], [0, -1.95, 0], [0, 0, -2.98]]}, {"site": "O2", "mean": -2.48, "tensor": [[-2.39, 0, 0], [0, -3.32, 0], [0, 0, -1.74]]}, {"site": "F", "mean": -1.5, "tensor": [[-1.14, 0, 0], [0, -1.14, 0], [0, 0, -2.2]]}], "infrared_active_frequencies_cm-1": [12, 69, 105, 108, 160, 163, 244, 251, 360, 502, 565], "permittivity_that_each_adds": null, "other_optical_frequencies_cm-1": [26, 42, 85, 110, 135, 142, 170, 180, 207, 208, 243, 265, 392, 502, 531], "highest_polar_longitudinal_frequency_cm-1": 617}, "ground_state": {"method": "r²SCAN", "program": "dft", "energy_above_hull_meV_per_atom": 7, "magnetic_order": "none"}, "notes_on_the_results": {"notes": ["The static permittivity is too unsure to count as a result. A polar vibration, at 12 cm⁻¹, is too near zero to tell whether the crystal would distort, since for such a vibration a real frequency under 24 cm⁻¹ can't be told from an imaginary one. As calculated, the static permittivity would be 608 in the plane of a and b and 13.2 along c, with a mean of 410. The polar vibrations' mean frequency, weighted by what each adds and taken over inverse squares, is only roughly 12 cm⁻¹.", "The lowest optical vibration's kinetic energy is 58% Ba and 37% O, and the highest one's 91% O.", "The structure's symmetry forbids piezoelectricity."]}, "run_times": {"this_property": ["r²SCAN DFPT Γ-point phonons, permittivity and Born charges with their ground state (14 atoms, 32 k-points, further k-points of its own for the field's response): 23 s on 16 vCPUs (AMD EPYC)."]}}